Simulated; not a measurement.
{"formula": "La2Ni3ZnGe4", "space_group": "P-4m2", "property": "electric field gradients and quadrupole couplings", "method": {"name": "r²SCAN", "program": "our DFT code", "known_error": "In our tests on 74 crystals, 83 quadrupole couplings of various elements lay typically 10% from the measured ones, and within 25% four times in five, though small ones can be far off."}, "notes": ["The gradients are for atoms at rest. Vzz is the tensor's principal value of largest size. A coupling is the size of eQVzz/h, for the isotope's tabulated quadrupole moment Q (Stone, IAEA, INDC(NDS)-0833, 2021). A site's number counts its element's sites in the structure's order."], "caution": "Some of these results are doubtful; see the notes after them.", "structure": {"cell": {"a": 4.207, "c": 9.923}, "sites": [["La", "2g", 0, 0.5, 0.2547], ["Ni", "1a", 0, 0, 0], ["Ni", "2g", 0, 0.5, 0.6175], ["Zn", "1b", 0.5, 0.5, 0], ["Ge", "1c", 0.5, 0.5, 0.5], ["Ge", "1d", 0, 0, 0.5], ["Ge", "2g", 0, 0.5, 0.8615]], "relaxed_in": "r²SCAN", "starting_structure": "a calculated one from the Alexandria database"}, "values": {"sites": {"La": {"Vzz_1e21_V_per_m2": 4.92, "asymmetry": 0.6, "Vzz_axis": "along c", "isotope": "139La", "quadrupole_coupling_size_MHz": 24.5, "highest_NQR_line_MHz": 5.05}, "Ni1": {"Vzz_1e21_V_per_m2": -0.55, "asymmetry": 0.0, "isotope": "61Ni", "quadrupole_coupling_size_MHz": 2.17, "highest_NQR_line_MHz": 1.09}, "Ni2": {"Vzz_1e21_V_per_m2": -1.95, "asymmetry": 0.1, "isotope": "61Ni", "quadrupole_coupling_size_MHz": 7.64, "highest_NQR_line_MHz": 3.82}, "Zn": {"Vzz_1e21_V_per_m2": -1.92, "asymmetry": 0.0, "isotope": "67Zn", "quadrupole_coupling_size_MHz": 5.66, "highest_NQR_line_MHz": 1.7}, "Ge1": {"Vzz_1e21_V_per_m2": -10.3, "asymmetry": 0.0, "isotope": "73Ge", "quadrupole_coupling_size_MHz": 48.6, "highest_NQR_line_MHz": 8.1}, "Ge2": {"Vzz_1e21_V_per_m2": -10.0, "asymmetry": 0.0, "isotope": "73Ge", "quadrupole_coupling_size_MHz": 47.5, "highest_NQR_line_MHz": 7.92}, "Ge3": {"Vzz_1e21_V_per_m2": -2.43, "asymmetry": 0.02, "isotope": "73Ge", "quadrupole_coupling_size_MHz": 11.5, "highest_NQR_line_MHz": 1.92}}}, "ground_state": {"method": "r²SCAN", "program": "our DFT code", "energy_above_hull_meV_per_atom": 7, "magnetic_order": "none"}, "notes_on_the_results": {"notes": ["The gradient at Ni1 and Ni2 is less sure than the known error says. In our repeats of gradients over 0.3 × 10²¹ V/m² that passed our other checks, our DFT code's and VASP's sizes differed by over a quarter at 17 of 48 sites of Ni and 12 of 44 of Ir, against 4% of all others.", "At Ni1, Ni2, Zn, Ge1, Ge2 and Ge3, a coarser mesh of k-points may change the gradient by up to a quarter, or by 0.04 × 10²¹ V/m² where it is small."]}, "run_times": {"this_property": ["Our DFT code, r²SCAN single point with electric field gradients, 2 runs (10 atoms): 27 s (1,152 k-points) and 40 s (2,250 k-points) on 16 vCPUs (AMD EPYC)."]}}